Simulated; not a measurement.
{"formula": "Ag2SnTeSe2", "space_group": "Cmc2_1", "property": "point defect", "of": {"defect": "Al on Sn's site"}, "method": {"name": "r²SCAN+rVV10 supercell at one k-point, searched from several starting structures in PBEsol, corrected for its size, and set against HSE06's band edges", "program": "VASP 6.6.1, with our DFT code for the band edges and the permittivity, and pydefect 0.10.1 for the correction", "known_error": "Twenty-four acceptors' levels were 0.26 eV from measured ones on average, and mostly too deep; formation energies were 0.5 eV off for Schottky and Frenkel pairs, nearly all in halides, and a like calculation of neutral oxygen vacancies was 0.8 eV off."}, "notes": ["Only the nearest neighbours are listed, so longer bonds may be left out.", "The remaining notes are on the crystal's structure and ground state.", "The ground state's two gaps alone don't show whether spin–orbit coupling has inverted the bands.", "r²SCAN+rVV10 puts Cu's and Ag's filled d levels too high, so such a compound's gap is typically 0.6 to 1.1 eV too narrow, and can close."], "caution": "Some of these results are doubtful; see the notes after them.", "values": {"host_band_gap_eV": 0.75, "stable_charges": [0, -1], "transition_levels": [{"charges": "0/-1", "above_valence_band_eV": 0.07, "below_conduction_band_eV": 0.68, "kind": "shallow acceptor"}], "formation_energy_with_fermi_level_at_valence_band_top_eV": {"0": 0.76, "-1": 0.83}, "formation_energy_with_fermi_level_in_mid_gap_eV": 0.45, "growth_for_these_energies": {"favours_the_defect": "most", "chemical_potentials_from_elements_at_0_K_eV": {"Al": -2.11, "Sn": -0.71}, "in_equilibrium_with": ["the phases into which the crystal would decompose, in its place", "elemental Te", "solid Ag₂Te from the Materials Project", "solid SnSe₂ from the Materials Project", "solid AgAlSe₂ from the Materials Project"]}}, "structure": {"cell": {"a": 12.781, "b": 7.557, "c": 7.246}, "sites": [["Ag", "8b", 0.1724, 0.1549, 0], ["Sn", "4a", 0, 0.3161, 0.4534], ["Te", "4a", 0, 0.3271, 0.8446], ["Se", "8b", 0.1682, 0.1672, 0.3611]], "relaxed_in": "r²SCAN+rVV10", "starting_structure": "a calculated one from the Alexandria database"}, "ground_state": {"method": "r²SCAN+rVV10", "program": "our DFT code", "energy_above_hull_meV_per_atom": 61, "magnetic_order": "none"}, "notes_on_the_results": {"notes": ["Charges from +1 to −1 were calculated, in a supercell of 48 atoms whose images lie 10.5 Å apart. There, at one mean-value k-point, away from Γ, VASP relaxed ten defect structures with PBEsol, and then, with r²SCAN+rVV10, the best at each charge that the defect held. A relaxation stops, often at its first step in the second functional, once it is predicted to gain under 4 meV more in the first or 8 meV in the second, and that gain is counted. One that runs out of steps may have up to 50 meV left. The size correction (after Kumagai and Oba) uses a static permittivity of 10.7 to 12.9 by axis, from our DFT code's perturbation theory with r²SCAN. That functional gives this crystal a direct gap of only 0.27 eV, so the permittivity is a rough one, from a coarse k-mesh that avoids the points of high symmetry.", "Aligned by the mean electrostatic potential, HSE06's valence-band top lies 0.31 eV below r²SCAN+rVV10's, and its conduction-band bottom 0.21 eV above r²SCAN+rVV10's, whose gap is 0.22 eV with the supercell's settings. These values leave out spin–orbit coupling, which narrows the ground state's gap by 0.09 eV. Unless it is said below, a deep level stays put while those edges move, so its depth changes by that edge's shift.", "The level (0/−1) is shallow: no deeper state of its hole was found by a search that began in PBEsol, and a hydrogen-like model with a calculated band mass of 0.7 free-electron masses binds it by roughly 0.07 eV.", "At a charge of −1, it has 2 Se at 2.34 Å and 2 Te at 2.66 to 2.71 Å, where Sn had 2 Se at 2.52 Å and 2 Te at 2.81 to 2.84 Å.", "These energies put the crystal 61 meV per atom above its competing phases of other formulas, so it is taken as level with them, which narrows the chemical potentials' range or fixes them.", "With the Fermi level at the valence-band top, the formation energy is 1.67 eV at a charge of +1. By these runs that charge is never stable, and in a larger cell the defect may not keep it.", "No growth is in equilibrium with so unstable a crystal. Its own atoms' chemical potentials are on average 0.06 eV higher than those that are used, and one element's may be many times that, which would shift the formation energies, but not the levels."]}, "run_times": {"this_property": ["Our DFT code, r²SCAN single point, 2 runs (12 atoms): 8 s (36 k-points) and 26 s (5×5×5 k-mesh) on 4 vCPUs.", "Our DFT code, r²SCAN single point with band energies, 3 runs (12 atoms, 72 k-points): from 17 s (bands at 4 k-points) to 1.8 min (bands at 76 k-points) on 4 vCPUs (Intel Xeon), summing to 2.4 min.", "Our DFT code, HSE06 single point with band energies, 2 runs (12 atoms, 60 k-points): 3.6 min (bands at 2 k-points) and 4.6 min (bands at 5 k-points) on 16 vCPUs (AMD EPYC).", "Our DFT code, HSE06 single point (12 atoms, 60 k-points): 3.1 min on 16 vCPUs (AMD EPYC).", "Our DFT code, r²SCAN single point with band energies (12 atoms, 64 k-points, bands at 4 k-points): 22 s on 4 vCPUs (AMD EPYC).", "Our DFT code, r²SCAN DFPT permittivity and Born charges with their ground state (12 atoms, 3×3×3 k-mesh): 4.0 min on 16 vCPUs (AMD EPYC).", "Our DFT code, r²SCAN DFPT Γ-point phonons with their ground state (12 atoms, 3×3×3 k-mesh): 17 min on 16 vCPUs (AMD EPYC).", "pydefect, finite-size charge corrections, 9 runs: 2 to 3 s each on 4 vCPUs (AMD EPYC), summing to 21 s.", "Its runs, timed or not, include those on the perfect crystal, and any on an element, but not those behind its hull of competing phases."]}}